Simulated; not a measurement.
{"formula": "ZrRu3C", "space_group": "Pm-3m", "property": "electric field gradients and quadrupole couplings", "method": {"name": "r²SCAN", "program": "dft", "known_error": "In our tests on 74 crystals, 83 quadrupole couplings of various elements lay typically 10% from the measured ones, and within 25% four times in five, though small ones can be far off."}, "notes": ["The gradients are for atoms at rest. Vzz is the tensor's principal value of largest size. A coupling is the size of eQVzz/h, for the isotope's tabulated quadrupole moment Q (Stone, IAEA, INDC(NDS)-0833, 2021)."], "structure": {"cell": {"a": 4.072}, "sites": [["Zr", "1a", 0, 0, 0], ["Ru", "3c", 0, 0.5, 0.5], ["C", "1b", 0.5, 0.5, 0.5]], "relaxed_in": "r²SCAN", "starting_structure": "a calculated one from the Materials Project"}, "values": {"sites": {"Zr": {"Vzz_1e21_V_per_m2": 0.0}, "Ru": {"Vzz_1e21_V_per_m2": -2.7, "asymmetry": 0.0, "Vzz_axis": "along ⟨100⟩ (towards a neighbouring C)", "isotope": "101Ru", "quadrupole_coupling_size_MHz": 30.0, "highest_NQR_line_MHz": 8.99}, "C": {"Vzz_1e21_V_per_m2": 0.0}}}, "ground_state": {"method": "r²SCAN", "program": "dft", "energy_above_hull_meV_per_atom": 30, "magnetic_order": "none"}, "notes_on_the_results": {"notes": ["By Löwdin's projections, Ru's d orbitals hold 7.27 electrons, and dxy + dx²−y² − (dxz + dyz)/2 − dz² is +0.50, with z along the axis of Vzz. These counts move charge from anions to cations, so they compare only between sites with like neighbours, and to about 0.03 electron. A positive imbalance makes Vzz more positive, but uneven p orbitals, which aren't counted, often outweigh it."]}, "run_times": {"this_property": ["r²SCAN single point with electric field gradients, 2 runs (5 atoms): 6 s (5,488 k-points) and 6 s (2,916 k-points) on 4 vCPUs.", "r²SCAN single point (5 atoms, 1,372 k-points): 5 s on 4 vCPUs (Intel Xeon).", "Together these used 68 vCPU-seconds."]}}